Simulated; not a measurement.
{"formula": "Zr3Ni2In3", "space_group": "P-62m", "property": "electric field gradients and quadrupole couplings", "method": {"name": "r²SCAN", "program": "our DFT code", "known_error": "In our tests on 74 crystals, 83 quadrupole couplings of various elements lay typically 10% from the measured ones, and within 25% four times in five, though small ones can be far off."}, "notes": ["The gradients are for atoms at rest. Vzz is the tensor's principal value of largest size. A coupling is the size of eQVzz/h, for the isotope's tabulated quadrupole moment Q (Stone, IAEA, INDC(NDS)-0833, 2021).", "Spin–orbit coupling is left out, which can move the gradients at and beside In. In our tests it moved some heavy elements' by next to nothing, and Bi's in Bi₂Se₃ by over half.", "The gradient at Ni is less sure than the known error says. In our repeats of gradients over 0.3 × 10²¹ V/m² that passed our other checks, our DFT code's and VASP's sizes differed by over a quarter at 17 of 48 sites of Ni and 12 of 44 of Ir, against 4% of all others."], "caution": "Some of these results are doubtful; see the notes after them.", "values": {"sites": {"Zr": {"Vzz_1e21_V_per_m2": 5.9, "asymmetry": 0.26, "isotope": "91Zr", "quadrupole_coupling_size_MHz": 25.1, "highest_NQR_line_MHz": 7.44}, "Ni": {"Vzz_1e21_V_per_m2": 1.42, "asymmetry": 0.0, "isotope": "61Ni", "quadrupole_coupling_size_MHz": 5.57, "highest_NQR_line_MHz": 2.78}, "In": {"Vzz_1e21_V_per_m2": -8.66, "asymmetry": 0.46, "Vzz_axis": "at right angles to c", "isotope": "115In", "quadrupole_coupling_size_MHz": 162, "highest_NQR_line_MHz": 26.5}}}, "structure": {"cell": {"a": 7.218, "c": 3.384}, "sites": [["Zr", "3f", 0.4209, 0, 0], ["Ni", "2d", "1/3", "2/3", 0.5], ["In", "3g", 0.7626, 0, 0.5]], "relaxed_in": "r²SCAN", "starting_structure": "a calculated one from the Alexandria database"}, "ground_state": {"method": "r²SCAN", "program": "our DFT code", "energy_above_hull_meV_per_atom": 34, "magnetic_order": "none"}, "notes_on_the_results": {"notes": ["By Löwdin's projections, In's p orbital along the axis of Vzz holds 0.94 electrons, and the two across it 0.77 each on average. These counts move charge from anions to cations, so they compare only between sites with like neighbours, and to about 0.03 electron. In our tests an imbalance of under 0.2 electron followed the gradient poorly.", "At Zr and Ni, a coarser mesh of k-points may change the gradient by up to a quarter, or by 0.04 × 10²¹ V/m² where it is small."]}, "run_times": {"this_property": ["Our DFT code, r²SCAN single point with electric field gradients (8 atoms, 3,456 k-points): 15 s on 16 vCPUs (AMD EPYC).", "Our DFT code, r²SCAN single point with electric field gradients (8 atoms, 1,539 k-points): 65 s on 4 vCPUs (Intel Xeon).", "Our DFT code, r²SCAN single point (8 atoms, 735 k-points): 25 s on 4 vCPUs (AMD EPYC).", "Together these used 10 vCPU-minutes."]}}